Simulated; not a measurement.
{"formula": "Rb3Pu2HfTe6", "space_group": "C2/m", "property": "relaxed structure and formation energy", "method": {"name": "r²SCAN+rVV10", "program": "dft", "known_error": "On compounds of Pa to Cm in our tests, with or without rVV10, it missed over 50 measured formation enthalpies by 0.07 to 0.08 eV per atom and 147 volumes by 2.2% on average."}, "notes": ["A learned potential took the relaxation's first steps, and DFT finished it. No distortion of lower symmetry was looked for, except any that an order of spins or orbitals brings, so the crystal may be unstable against one.", "The values with spin–orbit coupling rest on a further run, with no atom moved and the spins started along c. All the others leave it out. With Pa to Cm we haven't tested the coupling's effect on the formation energy against measurement, and it can differ much between functionals and between programs.", "The hull is built from a list of measured and predicted phases of these elements, in the same method. Most of those were relaxed by a learned potential and then loosely by DFT, which in a few left the potential's cell as it was.", "In our tests the cohesive energies of 22 transition metals missed by 0.4 eV per atom on average, and a compound carries its elements' errors in proportion.", "In our tests the cohesive energies of Th to Cm missed by up to 1 eV per atom.", "The density takes Pu's mass number as 244.", "The states at the Fermi level are averaged over about 0.1 eV.", "A label such as Rb1 counts that element's sites, in the structure's order.", "Our list of phases has no other structure of this formula, so none was compared.", "A partly filled 5f shell has several states in r²SCAN, and a calculation can end in one that is up to 0.1 eV per atom above the lowest, with another gap and another ranking of the magnetic orders. In our tests, r²SCAN's volumes for metals with moments on plutonium ran from 6% too small to 10% too large.", "The moments on plutonium are the spins alone, without the orbital moment, which opposes the spin and is usually as large or larger. The real moments on plutonium, and their order, may be quite different, and in many such metals they vanish. With five 5f electrons plutonium's real moment is about 1 μB at most, and with six it is zero, so a larger spin here doesn't mean a larger real moment.", "Plutonium has no stable isotope, so this crystal is radioactive.", "DFT can miss strong correlation in the 5f bands of plutonium, so the real states at the Fermi level may be quite different.", "r²SCAN+rVV10 can give a metal moments that are too large, or that the real one lacks, and can choose the wrong order."], "caution": "Some of these results are doubtful; see the notes after them.", "values": {"formation_energy_eV_per_atom": -1.326, "energy_above_hull_meV_per_atom": 6, "cohesive_energy_eV_per_atom": 3.96, "band_gap_eV": 0.0, "states_at_fermi_level_per_eV_per_atom": 0.7, "unenhanced_sommerfeld_coefficient_mJ_per_K2_per_mol_of_atoms": 1.64, "density_g_per_cm3": 6.35, "volume_Å3_per_atom": 36.78, "magnetic_order": "ferromagnetic", "kind_of_order_is_decided_in_this_method": false, "net_moment_μB_per_formula_unit": 11.0, "formation_energy_with_spin_orbit_eV_per_atom": -1.296, "band_gap_with_spin_orbit_eV": 0.0, "states_at_fermi_level_with_spin_orbit_per_eV_per_atom": 0.65, "dimensions_of_bonding": 3, "is_polar": false, "nearest_neighbours_Å": {"Hf–Te": 2.94, "Pu–Te": 3.17, "Rb–Te": 3.56}, "neighbours": {"Rb1": "6 Te (4 at 3.56 and 2 at 3.73 Å) [RbTe₆ octahedron, angles 72 to 108°]", "Rb2": "6 Te (2 at 3.57, 2 at 3.61 and 2 at 3.69 Å) [RbTe₆ octahedron, angles 71 to 106°]", "Pu": "6 Te (2 at 3.17, 2 at 3.18 and 2 at 3.19 Å) [PuTe₆ octahedron, angles 80 to 95°]", "Hf": "6 Te (4 at 2.94 and 2 at 2.95 Å) [HfTe₆ octahedron]", "Te1": "1 Hf at 2.95 Å, 2 Pu at 3.18 Å and 3 Rb (2 at 3.61 and 1 at 3.73 Å)", "Te2": "1 Hf at 2.94 Å, 2 Pu at 3.17 and 3.19 Å and 3 Rb (1 at 3.56, 1 at 3.57 and 1 at 3.69 Å)"}, "lowest_mixture_of_other_formulas": [{"formula": "RbPuTe2", "space_group": "R-3m", "share_of_atoms": 0.667, "formation_energy_eV_per_atom": -1.453, "structure_is_by_analogy": true}, {"formula": "Rb2HfTe3", "space_group": "P2_1/c", "share_of_atoms": 0.25, "formation_energy_eV_per_atom": -1.182, "structure_is_by_analogy": true}, {"formula": "Hf3Te2", "space_group": "I4/mmm", "share_of_atoms": 0.045, "formation_energy_eV_per_atom": -0.709, "structure_is_from": "the Materials Project"}, {"formula": "Hf5Te8", "space_group": "C2/m", "share_of_atoms": 0.039, "formation_energy_eV_per_atom": -0.935, "structure_is_by_analogy": true}], "energy_above_that_mixture_meV_per_atom": 6}, "structure": {"cell": {"a": 7.764, "b": 13.563, "c": 8.785, "beta": 107.39}, "sites": [["Rb", "2a", 0, 0, 0], ["Rb", "4g", 0, 0.3251, 0], ["Pu", "4h", 0, 0.1652, 0.5], ["Hf", "2d", 0, 0.5, 0.5], ["Te", "4i", 0.2581, 0, 0.7031], ["Te", "8j", 0.221, 0.3451, 0.6992]], "relaxed_in": "r²SCAN+rVV10", "before_relaxation": {"source": "a calculated one from the Alexandria database", "space_group": "C2/m", "cell": {"a": 7.796, "b": 13.503, "c": 8.915, "beta": 107.02}, "sites": [["Rb", "2a", 0, 0, 0], ["Rb", "4g", 0, 0.3277, 0], ["Pu", "4h", 0, 0.166, 0.5], ["Hf", "2d", 0, 0.5, 0.5], ["Te", "4i", 0.2547, 0, 0.6981], ["Te", "8j", 0.2216, 0.3438, 0.6964]]}}, "notes_on_the_results": {"notes": ["Another state ties with parallel spins, which are shown by convention.", "Through its 6 Te, Pu shares edges with 3 Pu and 3 Hf. Through its 6 Te, Hf shares edges with 6 Pu. That count leaves out Rb.", "The formation energy is relative to bcc Rb, distorted δ-Pu (not its usual form, antiferromagnetic in r²SCAN+rVV10, unlike the real metal), hcp Hf and trigonal Te.", "The magnetic order is undecided, since the lowest states are too close to rank with confidence."]}, "run_times": {"relaxation_and_ground_state": ["The learned potential PET-OMat, first guess at the structure, which DFT may not use (12 atoms): 12 s on 4 vCPUs (AMD EPYC).", "r²SCAN+rVV10 single point (12 atoms, 3×3×3 k-mesh, spin-polarised): 9.4 min on 4 vCPUs (Intel Xeon).", "r²SCAN+rVV10 single point, 12 runs (spin-polarised, light settings): from 1.8 min (24 atoms, 60 k-points) to 7.5 min (12 atoms, 128 k-points) on 16 vCPUs (Intel Xeon), summing to 51 min.", "r²SCAN+rVV10 single point (24 atoms, 64 k-points, spin-polarised, light settings): 14 min on 32 vCPUs (Intel Xeon).", "r²SCAN+rVV10 relaxation, 4 runs (spin-polarised): from 5.4 min (12 atoms, 240 k-points, 2 steps) to 15 min (12 atoms, 100 k-points, 8 steps) on 16 vCPUs, summing to 39 min.", "r²SCAN+rVV10 relaxation (48 atoms, 60 k-points, spin-polarised, 4 steps): 2.9 h on 32 vCPUs (Intel Xeon).", "r²SCAN+rVV10 relaxation, with its SCF unconverged (48 atoms, 60 k-points, spin-polarised): 75 min on 16 vCPUs (Intel Xeon).", "r²SCAN+rVV10 single point with band energies, 2 runs (12 atoms, 240 k-points, spin-polarised): 3.0 min (bands at 20 k-points) and 4.3 min (bands at 196 k-points) on 16 vCPUs.", "r²SCAN+rVV10 single point with density of states (12 atoms, 45 k-points, 360-point k-mesh for the density of states, spin-polarised): 2.1 min on 16 vCPUs (Intel Xeon).", "r²SCAN+rVV10+SOC single point with density of states (12 atoms, 45 k-points, 360-point k-mesh for the density of states): 22 min on 16 vCPUs (Intel Xeon).", "Together these used 154 vCPU-hours."]}}